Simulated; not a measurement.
{"formula": "TiNi3Ga2", "space_group": "P-3m1", "property": "relaxed structure and formation energy", "method": {"name": "r²SCAN", "program": "dft", "known_error": "On alloys and other crystals with few anions or none in our tests, it missed measured formation enthalpies by 0.05 eV per atom and volumes by 1.5% on average. Its competing phases and elements may have used any of our builds. Put on one zero, their energies agreed within 0.13 meV per atom in nine of ten, but about one magnetic run in fifty ended in another state."}, "notes": ["A learned potential took the relaxation's first steps, and DFT finished it. No distortion of lower symmetry was looked for, except any that an order of spins or orbitals brings, so the crystal may be unstable against one.", "The hull is built from a list of measured and predicted phases of these elements, in the same method. Most of those were relaxed by a learned potential and then loosely by DFT, which in a few left the potential's cell as it was.", "In our tests the cohesive energies of 22 transition metals missed by 0.4 eV per atom on average, and a compound carries its elements' errors in proportion.", "The states at the Fermi level are averaged over about 0.1 eV.", "A label such as Ni1 counts that element's sites, in the structure's order.", "The formation energy is relative to ω-Ti (lower in r²SCAN than its usual form), ferromagnetic fcc Ni and α-Ga.", "Our list of phases has no other structure of this formula, so none was compared."], "structure": {"cell": {"a": 4.112, "c": 10.055}, "sites": [["Ti", "2d", "1/3", "2/3", 0.1662], ["Ni", "2c", 0, 0, 0.2541], ["Ni", "2d", "1/3", "2/3", 0.4186], ["Ni", "2d", "1/3", "2/3", 0.9149], ["Ga", "1a", 0, 0, 0], ["Ga", "1b", 0, 0, 0.5], ["Ga", "2d", "1/3", "2/3", 0.6698]], "relaxed_in": "r²SCAN", "before_relaxation": {"source": "a calculated one from the Alexandria database", "space_group": "P-3m1", "cell": {"a": 4.155, "c": 10.188}, "sites": [["Ti", "2d", "1/3", "2/3", 0.1661], ["Ni", "2c", 0, 0, 0.2541], ["Ni", "2d", "1/3", "2/3", 0.4179], ["Ni", "2d", "1/3", "2/3", 0.9167], ["Ga", "1a", 0, 0, 0], ["Ga", "1b", 0, 0, 0.5], ["Ga", "2d", "1/3", "2/3", 0.6714]]}}, "values": {"formation_energy_eV_per_atom": -0.481, "energy_above_hull_meV_per_atom": 23, "cohesive_energy_eV_per_atom": 4.53, "band_gap_eV": 0.0, "states_at_fermi_level_per_eV_per_atom": 0.6, "unenhanced_sommerfeld_coefficient_mJ_per_K2_per_mol_of_atoms": 1.42, "density_g_per_cm3": 8.2, "volume_Å3_per_atom": 12.27, "magnetic_order": "none", "dimensions_of_bonding": 3, "is_polar": false, "nearest_neighbours_Å": {"Ni–Ga": 2.46, "Ti–Ni": 2.51}, "neighbours": {"Ti": "8 Ni (3 at 2.51, 4 at 2.53 and 1 at 2.54 Å) and 6 Ga (3 at 2.89 and 3 at 2.90 Å)", "Ni1": "5 Ga (1 at 2.47, 3 at 2.49 and 1 at 2.56 Å), 3 Ti at 2.53 Å and 6 Ni (3 at 2.89 and 3 at 2.92 Å)", "Ni2": "7 Ga (3 at 2.51 and 4 at 2.53 Å), 1 Ti at 2.54 Å and 6 Ni (3 at 2.88 and 3 at 2.89 Å)", "Ni3": "4 Ga (1 at 2.46 and 3 at 2.52 Å), 4 Ti (3 at 2.51 and 1 at 2.53 Å) and 6 Ni (3 at 2.92 and 3 at 2.93 Å)", "Ga1": "8 Ni (6 at 2.52 and 2 at 2.56 Å) and 6 Ti at 2.90 Å", "Ga2": "8 Ni (2 at 2.47 and 6 at 2.51 Å) and 6 Ga at 2.92 Å", "Ga3": "8 Ni (1 at 2.46, 3 at 2.49 and 4 at 2.53 Å), 3 Ti at 2.89 Å and 3 Ga at 2.92 Å"}, "lowest_mixture_of_other_formulas": [{"formula": "Ni2TiGa", "space_group": "Fm-3m", "share_of_atoms": 0.667, "formation_energy_eV_per_atom": -0.555, "structure_is_from": "the Materials Project"}, {"formula": "NiGa", "space_group": "P6/mmm", "share_of_atoms": 0.333, "formation_energy_eV_per_atom": -0.402, "structure_is_by_analogy": true}], "energy_above_that_mixture_meV_per_atom": 23}, "notes_on_the_results": {"notes": ["The NiGa in the mixture lies 41 meV per atom below a measured form, which is in space group Pm-3m (COD 1523760).", "The relaxed crystal is itself among the listed phases, one from Alexandria.", "No lower state came from starting with parallel or opposed spins."]}, "run_times": {"relaxation_and_ground_state": ["The learned potential PET-OMat, first guess at the structure, which DFT may not use (12 atoms): 7 s on 4 vCPUs (AMD EPYC).", "r²SCAN single point, 10 runs (12 atoms): from 9 s (243 k-points, light settings) to 29 s (243 k-points, spin-polarised, light settings) on 4 vCPUs (AMD EPYC), summing to 3.0 min.", "r²SCAN single point, 2 runs (24 atoms, 144 k-points, spin-polarised, light settings): 15 to 27 s each on 16 vCPUs (AMD EPYC).", "r²SCAN relaxation (12 atoms, 243 k-points, 6 steps): 10 s on 16 vCPUs (AMD EPYC).", "r²SCAN single point with band energies (12 atoms, 400 k-points, bands at 192 k-points): 12 s on 16 vCPUs (AMD EPYC).", "Together these used 29 vCPU-minutes."]}}